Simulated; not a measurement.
{"defect": "interstitial H", "place": "3.4 Å from the electrode's outer plane at interface 1, in the amorphous Al₂O₃", "stack": "amorphous Al₂O₃ between Ru(0001) electrodes", "series": ["Interstitial H, in a stack of amorphous Al₂O₃ between Ru(0001) electrodes, by its depth"], "model": "The clean cell has 215 atoms and an area of 95 Å², with sides of 9.8 and 9.8 Å. It repeats the electrode and the oxide with no vacuum, so it's a shorted capacitor with two interfaces, whose outer planes of metal are 18.9 Å apart. The electrode is 5 atomic planes of hcp Ru(0001). It has r²SCAN's lattice. The oxide has its exact formula, with no further oxygen for the electrode. So thin a glass lies partly in layers along the electrodes. The learned potential PET-MAD melted the oxide and cooled it over 19 ps to its bulk's density, with springs that kept the electrode whole and the layers from mixing. r²SCAN took the lowest of 3 such stacks, tried 14 local disturbances on it (none of the last round lowered it by over 0.06 eV), and relaxed its atoms and period. It is one model, and a real interface has many structures. A barrier comes from a straight line through the oxide's inner potentials, extended towards the metal, though in a glass they can bend. ", "method": "Plane-wave PAW DFT, with waves that fade out about a cutoff of 510 eV and end at 561, a shifted 2×2×1 k-mesh and 0.2 eV of Gaussian smearing, extrapolated to none. The meta-GGA r²SCAN and the screened hybrid HSE06 each relaxed all the atoms, and the meta-GGA LAK is a single point on r²SCAN's structures. Each functional's last run had a search for lower electronic states, and a free spin unless a note says otherwise. A hybrid gives the oxide the widest gap of these, and is the least suited to the metal. The learned potential PET-MAD relaxed 26 starts at this site. r²SCAN relaxed 4 of the resulting forms, and then the lowest with its ions moved as for a higher and a lower charge. HSE06 began from r²SCAN's lowest, from any near rival of another charge, and with those moves if a level lay near the Fermi level. Before r²SCAN's lowest form was chosen, another learned potential relaxed 64 distortions of the best so far, and r²SCAN relaxed 1 of the new forms that it gave. The lattice is the clean stack's. Every formation energy includes r²SCAN's step to a 4×4×1 mesh, which is −0.04 eV. The oxide's band edges are its bulk's in the same functional, lined up by the potential at its inner atoms. A glass's lie in the tails of its bands. The cell is neutral, so any charge on the defect comes from the electrodes, whose Fermi level sets it. Every value is for this cell's 10.5 × 10¹³ defects per cm², with no correction to a lone defect. Inside the oxide that density favours smaller charges, lowers a positive defect's levels and raises a negative one's. No value has vibrations or temperature.", "known_errors": "Against 10 measured barriers for electrons, in stacks with stoichiometric interfaces, HSE06 was 1.34 eV off on average (42% of their size), mostly too low. That failed our check, as it did no better between like cases than predicting no change. Against 8 measured barriers for electrons, in stacks with oxidised interfaces, HSE06 was 0.80 eV off on average (25% of their size), mostly too low. That failed our check, as it did no better between like cases than predicting no change. A defect's shift of the barrier had the measured sign in 9 of 9 cases in HSE06, as a median over sites, though 7 of those medians were under 0.1 eV. No formation energy or size of a shift was checked. Where this model's barriers differ from a real gate's, a defect inside the oxide can take another charge there, and its energy differs by about its charge times that. In r²SCAN, doubling the cell's area (at one k-point) lowered the formation energies of charged defects inside the oxide by 0.07 to 0.21 eV in HfO₂ (four cases, averaging 3.5% of their mean size) and by 0.4 to 0.5 eV in SiO₂ (three, 23%). It moved two in amorphous Al₂O₃ by −0.1 and +0.7 eV, the second of which had rebuilt the small cell's glass, and two at an interface by up to 0.06 eV. A harder search, from other random starts, agreed within 0.02 eV in 22 of 23 sampled cases, and lowered one O vacancy in a glass by 1.4 eV (23%). Both used only PET-MAD. Further starts from another learned potential lowered 5 of 50 cases by over 0.1 eV, by a median of 0.4 eV (19%) and up to 4.8, and the method says whether this case had those. No search annealed, so a lower form can still be missed, above all in a glass.", "notes": ["With a free spin HSE06 makes a false magnet of this electrode (0.30 μB on its average atom), so its values here have no spin.", "Only places within 3 to 4 Å of one void were tried, and in a glass a search from 1 Å away has ended half an eV apart."], "conventions": "A formation energy exchanges atoms with H₂ molecules. Edges and peaks count from the Fermi level, and the near atoms' places from the defect, with z rising through the oxide from interface 1 to 2. The barrier runs from the Fermi level to the oxide's conduction edge, and HSE06's is for its own relaxed stack. The bands' shift fades towards a far electrode because the two are shorted. The barrier's shift follows that of the bands back to the nearer interface, and a positive one raises the electrode's effective work function. A peak is one in the density of Kohn–Sham states on the oxide's atoms near the defect, between −5 and +2.8 eV, and isn't a charge transition level. An orbital of both spins that lay wholly on those atoms would count as two states.", "formation_energy_eV": {"HSE06": 0.35, "LAK": 0.44, "r²SCAN": 0.47}, "shift_of_that_barrier_eV": {"HSE06": -0.97, "LAK": -1.02, "r²SCAN": -1.0}, "agreement_of_the_functionals": {"formation_energy": "the same sign in all, with a spread of 0.12 eV, or 29% of its mean size", "shift_of_the_barrier": "the same sign in all, with a spread of 0.05 eV, or 5% of its mean size"}, "relaxed_structure": {"HSE06": {"bonds_angstrom": {"H216": {"O93": 0.96}}, "new_bonds_between_host_atoms_angstrom": {"Al163–O201": 1.89, "O181–Al207": 2.09}, "broken_bonds_angstrom": {"O93–Al196": 2.74, "O161–Al163": 2.81, "Al168–O191": 2.71, "O179–Al182": 2.67}, "largest_move_of_a_host_atom_angstrom": {"within 5 Å": 0.78, "beyond": 0.5}, "near_atoms_angstrom": {"H216": [0.0, 0.0, 0.0], "O93": [0.28, -0.36, 0.85], "Al88": [-0.86, -1.8, 1.27], "Al136": [1.81, 0.58, 1.41], "O139": [-2.1, -1.23, 0.0], "O78": [1.04, 2.18, 1.12], "O106": [2.74, 0.07, -0.07], "O181": [-0.23, -2.91, -0.15], "Al150": [-1.46, -2.28, -1.35], "O99": [-1.58, -0.88, 2.71], "O179": [1.19, -0.16, 3.19], "Al196": [-0.5, 0.31, 3.39], "O195": [0.71, -2.77, 2.17], "Al211": [3.21, -1.55, -0.61], "Ru63": [0.81, -0.6, -3.5], "Al163": [1.52, -3.29, 0.36], "O201": [2.13, -2.69, -1.33]}}, "r²SCAN": {"bonds_angstrom": {"H216": {"O93": 0.97}}, "new_bonds_between_host_atoms_angstrom": {"Al88–O195": 2.07, "Al136–O179": 2.03, "Al163–O201": 1.89, "O181–Al207": 2.09}, "broken_bonds_angstrom": {"O93–Al196": 2.76, "O161–Al163": 2.82, "Al168–O191": 2.65, "O179–Al182": 2.62}, "largest_move_of_a_host_atom_angstrom": {"within 5 Å": 0.78, "beyond": 0.47}}}, "other_minima_without_the_electronic_search": {"HSE06": [{"eV_higher": 0.09, "bonded_to": "one O"}], "r²SCAN": [{"eV_higher": 0.18, "bonded_to": "one O"}, {"eV_higher": 1.01, "bonded_to": "one Al"}]}, "electrons": {"HSE06": {"those_edges_as_the_layer_of_defects_shifts_them_eV": {"valence": -3.31, "conduction": 2.13}, "peaks_that_it_adds_in_that_gap": "none found", "bader_electrons_gained_by_the_electrode": 0.5, "bader_charges": {"H216": 0.59, "O93": -1.48}, "their_changes_from_the_clean_stack": {"O93": 0.24}, "shift_of_the_oxide's_bands_eV_by_distance_from_that_interface": {"4 Å": -0.17, "8 Å": -0.65, "10 Å": -0.41, "13 Å": -0.27, "15 Å": -0.1}}, "LAK": {"those_edges_as_the_layer_of_defects_shifts_them_eV": {"valence": -2.64, "conduction": 1.84}, "peaks_that_it_adds_in_that_gap": "none found", "bader_electrons_gained_by_the_electrode": 0.52, "bader_charges": {"H216": 0.58, "O93": -1.48}, "their_changes_from_the_clean_stack": {"O93": 0.24}, "spin_on_the_near_atoms_muB": 0.02, "shift_of_the_oxide's_bands_eV_by_distance_from_that_interface": {"4 Å": -0.17, "8 Å": -0.68, "10 Å": -0.46, "13 Å": -0.3, "15 Å": -0.13}}, "r²SCAN": {"those_edges_as_the_layer_of_defects_shifts_them_eV": {"valence": -2.52, "conduction": 1.85}, "peaks_that_it_adds_in_that_gap": "none found", "bader_electrons_gained_by_the_electrode": 0.5, "bader_charges": {"H216": 0.59, "O93": -1.48}, "their_changes_from_the_clean_stack": {"O93": 0.24}, "spin_on_the_near_atoms_muB": 0.0, "shift_of_the_oxide's_bands_eV_by_distance_from_that_interface": {"4 Å": -0.17, "8 Å": -0.67, "10 Å": -0.45, "13 Å": -0.29, "15 Å": -0.12}}}, "run_times": ["search of the defect's forms with the learned potential PET-MAD (216 atoms): 427 s on 16 vCPUs (AMD EPYC).", "relaxation with r²SCAN, 9 runs (215 to 216 atoms): 51 to 1,152 s each on 16 vCPUs (AMD EPYC, AMD EPYC 9755, Intel Xeon, Intel Xeon 6975P-C, Intel Xeon Platinum 8488C).", "single point with r²SCAN, 5 runs (215 to 216 atoms): 232 to 1,941 s each on 16 vCPUs (AMD EPYC, Intel Xeon, Intel Xeon 6975P-C).", "relaxations with a learned potential, and not DFT (216 atoms): 14 s on one shared H100.", "single point with HSE06, 2 runs (215 atoms): 47 to 897 s each on one H200.", "single point with HSE06, 3 runs (215 to 216 atoms): 46 to 47 s each on one H100.", "relaxation with HSE06 (215 atoms): 26 s on one H100.", "relaxation with HSE06, 3 runs (215 to 216 atoms): 409 to 910 s each on 32 vCPUs (AMD EPYC, AMD EPYC 9755).", "single point with LAK, 3 runs (215 to 216 atoms): 1,353 to 4,809 s each on 16 vCPUs (AMD EPYC, Intel Xeon)."]}